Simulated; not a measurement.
{"formula": "LuNi2B2C", "space_group": "I4/mmm", "property": "electric field gradients and quadrupole couplings", "method": {"name": "r²SCAN", "program": "our DFT code", "known_error": "In our tests on 74 crystals, 83 quadrupole couplings of various elements lay typically 10% from the measured ones, and within 25% four times in five, though small ones can be far off."}, "notes": ["The gradients are for atoms at rest. Vzz is the tensor's principal value of largest size. A coupling is the size of eQVzz/h, for the isotope's tabulated quadrupole moment Q (Stone, IAEA, INDC(NDS)-0833, 2021).", "Spin–orbit coupling is left out, which can move the gradients at and beside Lu. In our tests it moved some heavy elements' by next to nothing, and Bi's in Bi₂Se₃ by over half.", "The gradient at Ni is less sure than the known error says. In our repeats of gradients over 0.3 × 10²¹ V/m² that passed our other checks, our DFT code's and VASP's sizes differed by over a quarter at 17 of 48 sites of Ni and 12 of 44 of Ir, against 4% of all others."], "caution": "Some of these results are doubtful; see the notes after them.", "structure": {"cell": {"a": 3.439, "c": 10.55}, "sites": [["Lu", "2a", 0, 0, 0], ["Ni", "4d", 0, 0.5, 0.25], ["B", "4e", 0, 0, 0.3589], ["C", "2b", 0, 0, 0.5]], "relaxed_in": "r²SCAN", "starting_structure": "a calculated one from the Materials Project"}, "values": {"sites": {"Lu": {"Vzz_1e21_V_per_m2": 16.5, "asymmetry": 0.0, "isotope": "175Lu", "quadrupole_coupling_size_MHz": 1391, "highest_NQR_line_MHz": 298}, "Ni": {"Vzz_1e21_V_per_m2": 2.32, "asymmetry": 0.0, "isotope": "61Ni", "quadrupole_coupling_size_MHz": 9.07, "highest_NQR_line_MHz": 4.53}, "B": {"Vzz_1e21_V_per_m2": -1.37, "asymmetry": 0.0, "Vzz_axis": "along c (towards a neighbouring C)", "isotope": "11B", "quadrupole_coupling_size_MHz": 1.34, "highest_NQR_line_MHz": 0.67}, "C": {"Vzz_1e21_V_per_m2": -1.83, "asymmetry": 0.0}}}, "ground_state": {"method": "r²SCAN", "program": "our DFT code", "energy_above_hull_meV_per_atom": 0, "magnetic_order": "none"}, "notes_on_the_results": {"notes": ["By Löwdin's projections, B's p orbital along the axis of Vzz holds 0.96 electrons, and the two across it 0.87 each on average. These counts move charge from anions to cations, so they compare only between sites with like neighbours, and to about 0.03 electron. In our tests an imbalance of under 0.2 electron followed the gradient poorly.", "At Lu, Ni and C, a coarser mesh of k-points may change the gradient by up to a quarter, or by 0.04 × 10²¹ V/m² where it is small."]}, "run_times": {"this_property": ["Our DFT code, r²SCAN single point with electric field gradients (6 atoms, 6,561 k-points): 10 s on 16 vCPUs (AMD EPYC).", "Our DFT code, r²SCAN single point with electric field gradients (6 atoms, 3,087 k-points): 22 s on 4 vCPUs (AMD EPYC).", "Our DFT code, r²SCAN single point (6 atoms, 1,600 k-points): 15 s on 4 vCPUs (AMD EPYC).", "Together these used 5.1 vCPU-minutes."]}}